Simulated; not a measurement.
{"formula": "ZrRuGa2", "space_group": "P2_1/m", "property": "Bader charges", "method": {"name": "r²SCAN, with Bader's analysis of the density", "program": "our DFT code", "known_error": "In our tests on over 100 crystals, our DFT code's and VASP's mean charges of an element differed by 0.01 e in the median, and by about 0.3 e at most, in perchlorates, where our DFT code's match a calculation with all the electrons."}, "notes": ["A Bader charge is not an oxidation state: in a salt it's usually smaller, and in an alloy it also counts how the atoms share the space.", "Our own script averages the atoms' charges, and gives any maximum of the density on a bond between two like atoms of a non-metal or metalloid to those atoms.", "Electrons between the atoms, as in an electride, count as an atom's unless the density has a maximum there."], "values": {"mean_charges_e": {"Zr": 1.58, "Ru": -1.14, "Ga": -0.22}, "mean_basin_volumes_Å3": {"Zr": 14.5, "Ru": 19.9, "Ga": 15.8}}, "structure": {"cell": {"a": 4.32, "b": 6.174, "c": 5.244, "beta": 109.56}, "sites": [["Zr", "2e", 0.0612, 0.25, 0.1551], ["Ru", "2e", 0.8555, 0.25, 0.6026], ["Ga", "4f", 0.4076, 0.0474, 0.7382]], "relaxed_in": "r²SCAN", "starting_structure": "a calculated one from the Alexandria database"}, "ground_state": {"method": "r²SCAN", "program": "our DFT code", "energy_above_hull_meV_per_atom": 65, "magnetic_order": "none"}, "run_times": {"this_property": ["Our DFT code, r²SCAN single point with Bader charges (8 atoms, 640 k-points): 11 s on 16 vCPUs (AMD EPYC)."]}}